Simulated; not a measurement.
{"formula": "Y2ZnIn3", "space_group": "Pmm2", "property": "orbital make-up of the electronic states", "method": {"name": "r²SCAN, with Löwdin's projections of the states", "program": "our DFT code", "known_error": "In our tests on 61 crystals, our DFT code and VASP agreed within 0.05 eV on a centre and 1 point on a share nine times in ten, but another choice of orbitals often changes a share by 10 to 60% of itself, and typically moves a centre by 0.1 eV, or by 0.3 for an early metal's d and 0.7 for a metal's p."}, "notes": ["Our DFT code projects the states on free atoms' orbitals, made orthogonal by Löwdin's method, and our own script averages over energy, so counts and shares are approximate.", "A shell's centre is the mean energy of the middle 80% of its filled states, over all its element's atoms, and its marks are the means around their 10% and 90% points. Its count includes its share of the bonds, so a formally empty shell has one too.", "In our tests against measurement (in arXiv:1505.05245 and arXiv:2007.11150), r²SCAN put the d states of Zn and Cd 1.6 to 3.2 eV too high.", "Energies are from the Fermi level, and states are counted down to −17 eV. A shell may have gaps between its marks, so its centre is a mean and needn't be a level. Weight in a distant band can pull a mark far out, and the centre too.", "Densities of states are of both spins, and are converged to about 5%, except beside narrow peaks and in dips. Those at the Fermi level are averaged over about 0.1 eV, so beside a steep edge they take in its tail.", "The rest of the states lies in shells that aren't named, such as most elements' outer s, or in no orbital, as between the atoms. Most metals' empty p shells aren't projected on, so their neighbours' counts and shares take in part of that weight.", "The d shell of Y is wide enough to take in part of the neighbours' states, so its weight in the filled states and at the Fermi level can be too high.", "These states are calculated without spin–orbit coupling, which would split In 5p."], "values": {"filled_shells": {"Y 4d": {"electrons_per_atom": 2.3, "centre_eV": -1.93, "lower_mark_eV": -6.0, "upper_mark_eV": -0.2}, "Zn 3d": {"electrons_per_atom": 9.9, "centre_eV": -7.56, "lower_mark_eV": -7.8, "upper_mark_eV": -7.4}, "In 5s": {"electrons_per_atom": 1.1, "centre_eV": -6.33, "lower_mark_eV": -8.4, "upper_mark_eV": -3.0}, "In 5p": {"electrons_per_atom": 2.4, "centre_eV": -2.8, "lower_mark_eV": -6.6, "upper_mark_eV": -0.8}}, "states_at_the_fermi_level_per_eV_per_atom": 0.45, "mean_states_per_eV_per_atom_in_ranges_from_the_fermi_level": {"−1.5 to 0 eV": 0.48, "−0.3 to 0 eV": 0.51, "0 to 0.3 eV": 0.4, "0 to 1.5 eV": 0.38}, "shares_at_the_fermi_level_percent": {"Y 4d": 64, "In 5p": 23, "In 5s": 2, "the rest": 11}, "states_at_the_fermi_level_per_eV_per_atom_of_its_element": {"Y 4d": 0.87, "Zn 3d": 0.011, "In 5s": 0.014, "In 5p": 0.21}}, "structure": {"cell": {"a": 3.65, "b": 4.751, "c": 8.261}, "sites": [["Y", "1a", 0, 0, 0], ["Y", "1b", 0, 0.5, 0.489], ["Zn", "1c", 0.5, 0, 0.3223], ["In", "1c", 0.5, 0, 0.6446], ["In", "1d", 0.5, 0.5, 0.173], ["In", "1d", 0.5, 0.5, 0.8297]], "relaxed_in": "r²SCAN", "starting_structure": "a calculated one from the Alexandria database"}, "ground_state": {"method": "r²SCAN", "program": "our DFT code", "energy_above_hull_meV_per_atom": 46, "magnetic_order": "none"}, "notes_on_the_results": {"notes": ["Within 1.5 eV of the Fermi level the density of states, per eV and atom and averaged over about 0.1 eV, is highest (0.61) at −0.35 eV. It stays above half of that from −2.88 to +0.83 eV, which reaches beyond those 1.5 eV. Within 1.5 eV of the Fermi level it is lowest (0.28) at +0.95 eV."]}, "run_times": {"this_property": ["Our DFT code, r²SCAN single point with density of states (6 atoms, 400 k-points, 2,016-point k-mesh for the density of states): 51 s on 16 vCPUs (Intel Xeon)."]}}